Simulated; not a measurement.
{"formula": "YCuW2O8", "space_group": "P-1", "property": "infrared spectrum", "method": {"name": "r²SCAN, from the harmonic vibrations at Γ and the Born charges", "program": "dft", "known_error": "In our tests of r²SCAN on 200 measured infrared and Raman lines of 41 crystals, half of the frequencies were within 1.6% and nine in ten within 7%, soft ones worst, but no intensity was compared with a measurement."}, "notes": ["By symmetry, the optical modes are 15Ag, seen in Raman spectra alone; and 18Au, seen in infrared spectra alone.", "The lines are at their harmonic, transverse frequencies. Stability away from Γ wasn't calculated. Intensities are areas, averaged over directions and for a mole of the formula as it's written. A relative one has the largest as 100, and is null where symmetry forbids the line. Only the main shares of the kinetic energy are given. A line with no motion named may still stretch bonds.", "The values leave out spin–orbit coupling.", "The remaining notes are on the crystal's structure and ground state.", "A real form can lie above another if it is made at high pressure or temperature. DFT can also misrank two forms, as r²SCAN puts rutile above anatase, and hcp Co above bcc.", "r²SCAN binds monovalent Cu in oxides too weakly against divalent Cu and the metal, by about 0.1 eV for each Cu atom in our test against measurement. So it makes Cu₂O unstable against CuO and Cu, though the real one is stable.", "r²SCAN puts Cu's and Ag's filled d levels too high, so such a compound's gap is typically 0.8 to 1.5 eV too narrow, and can close."], "values": {"infrared_active_lines": 18, "strongest_line_cm-1": 794, "its_intensity_km_per_mol": 2738, "total_intensity_km_per_mol": 11313, "highest_polar_longitudinal_frequency_cm-1": 917, "lines": [{"frequency_cm-1": 46, "symmetry": "Au", "relative_intensity": 1, "raman_active": false, "kinetic_energy": "Cu 87%"}, {"frequency_cm-1": 94, "symmetry": "Au", "relative_intensity": 4, "raman_active": false, "kinetic_energy": "Y 59%, O 28%"}, {"frequency_cm-1": 99, "symmetry": "Au", "relative_intensity": 0, "raman_active": false, "kinetic_energy": "Cu 89%"}, {"frequency_cm-1": 109, "symmetry": "Ag", "relative_intensity": null, "raman_active": true, "kinetic_energy": "W 86%"}, {"frequency_cm-1": 140, "symmetry": "Ag", "relative_intensity": null, "raman_active": true, "kinetic_energy": "O 56%, W 44%"}, {"frequency_cm-1": 152, "symmetry": "Ag", "relative_intensity": null, "raman_active": true, "kinetic_energy": "O 57%, W 43%"}, {"frequency_cm-1": 162, "symmetry": "Au", "relative_intensity": 14, "raman_active": false, "kinetic_energy": "Y 66%, O 22%"}, {"frequency_cm-1": 173, "symmetry": "Au", "relative_intensity": 10, "raman_active": false, "kinetic_energy": "Y 77%"}, {"frequency_cm-1": 210, "symmetry": "Au", "relative_intensity": 7, "raman_active": false, "kinetic_energy": "O 63%, Cu 26%"}, {"frequency_cm-1": 224, "symmetry": "Ag", "relative_intensity": null, "raman_active": true, "kinetic_energy": "O 81%, W 19%"}, {"frequency_cm-1": 225, "symmetry": "Au", "relative_intensity": 13, "raman_active": false, "kinetic_energy": "O 66%, Y 19%"}, {"frequency_cm-1": 227, "symmetry": "Ag", "relative_intensity": null, "raman_active": true, "kinetic_energy": "W 71%, O 29%"}, {"frequency_cm-1": 248, "symmetry": "Au", "relative_intensity": 11, "raman_active": false, "kinetic_energy": "O 88%"}, {"frequency_cm-1": 255, "symmetry": "Ag", "relative_intensity": null, "raman_active": true, "kinetic_energy": "O 99%"}, {"frequency_cm-1": 274, "symmetry": "Au", "relative_intensity": 6, "raman_active": false, "kinetic_energy": "O 67%, W 18%"}, {"frequency_cm-1": 298, "symmetry": "Au", "relative_intensity": 31, "raman_active": false, "kinetic_energy": "O 66%, W 17%"}, {"frequency_cm-1": 308, "symmetry": "Ag", "relative_intensity": null, "raman_active": true, "kinetic_energy": "O 95%"}, {"frequency_cm-1": 332, "symmetry": "Au", "relative_intensity": 15, "raman_active": false, "kinetic_energy": "O 82%"}, {"frequency_cm-1": 343, "symmetry": "Ag", "relative_intensity": null, "raman_active": true, "kinetic_energy": "O 92%"}, {"frequency_cm-1": 384, "symmetry": "Ag", "relative_intensity": null, "raman_active": true, "kinetic_energy": "O 96%"}, {"frequency_cm-1": 400, "symmetry": "Au", "relative_intensity": 5, "raman_active": false, "kinetic_energy": "O 95%"}, {"frequency_cm-1": 421, "symmetry": "Au", "relative_intensity": 34, "raman_active": false, "kinetic_energy": "O 91%", "motion": "stretches W–O"}, {"frequency_cm-1": 453, "symmetry": "Au", "relative_intensity": 23, "raman_active": false, "kinetic_energy": "O 79%, Cu 17%"}, {"frequency_cm-1": 477, "symmetry": "Ag", "relative_intensity": null, "raman_active": true, "kinetic_energy": "O 98%"}, {"frequency_cm-1": 543, "symmetry": "Ag", "relative_intensity": null, "raman_active": true, "kinetic_energy": "O 100%", "motion": "stretches W–O"}, {"frequency_cm-1": 571, "symmetry": "Au", "relative_intensity": 73, "raman_active": false, "kinetic_energy": "O 91%", "motion": "stretches W–O"}, {"frequency_cm-1": 663, "symmetry": "Ag", "relative_intensity": null, "raman_active": true, "kinetic_energy": "O 98%", "motion": "stretches W–O"}, {"frequency_cm-1": 758, "symmetry": "Au", "relative_intensity": 43, "raman_active": false, "kinetic_energy": "O 91%", "motion": "stretches W–O and Cu–O"}, {"frequency_cm-1": 790, "symmetry": "Ag", "relative_intensity": null, "raman_active": true, "kinetic_energy": "O 94%", "motion": "stretches W–O"}, {"frequency_cm-1": 794, "symmetry": "Au", "relative_intensity": 100, "raman_active": false, "kinetic_energy": "O 90%", "motion": "stretches W–O"}, {"frequency_cm-1": 798, "symmetry": "Ag", "relative_intensity": null, "raman_active": true, "kinetic_energy": "O 94%", "motion": "stretches W–O"}, {"frequency_cm-1": 873, "symmetry": "Au", "relative_intensity": 20, "raman_active": false, "kinetic_energy": "O 98%", "motion": "stretches W–O"}, {"frequency_cm-1": 912, "symmetry": "Ag", "relative_intensity": null, "raman_active": true, "kinetic_energy": "O 97%", "motion": "stretches W–O"}]}, "structure": {"cell": {"a": 4.999, "b": 6.013, "c": 6.038, "alpha": 109.62, "beta": 91.91, "gamma": 113.13}, "sites": [["Y", "1a", 0, 0, 0], ["Cu", "1f", 0.5, 0, 0.5], ["W", "2i", 0.2439, 0.4799, 0.6714], ["O", "2i", 0.007, 0.255, 0.7868], ["O", "2i", 0.0323, 0.6935, 0.6685], ["O", "2i", 0.457, 0.2958, 0.5242], ["O", "2i", 0.4906, 0.2662, 0.0717]], "relaxed_in": "r²SCAN", "starting_structure": "a calculated one from the Materials Project"}, "ground_state": {"method": "r²SCAN", "program": "dft", "energy_above_hull_meV_per_atom": 21, "magnetic_order": "none"}, "notes_on_the_results": {"notes": ["The Born charges, as means over directions and each element's atoms, are 4.83 for Y, 0.75 for Cu, 5.79 for W and −2.15 for O.", "The remaining notes are on the crystal's structure and ground state.", "Another structure of this formula, a measured one (COD 2002699) in space group P2/c, lies 6 meV per atom below the crystal."]}, "run_times": {"this_property": ["r²SCAN DFPT Γ-point phonons, permittivity and Born charges with their ground state (12 atoms, 120 k-points, further k-points of its own for the field's response): 53 s on 16 vCPUs (AMD EPYC)."]}}